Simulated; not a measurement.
{"formula": "RbNaIn2Br4", "space_group": "P2/m", "property": "spin–orbit splittings at the band edges", "method": {"name": "r²SCAN with spin–orbit coupling", "program": "dft", "known_error": "In our tests on 11 semiconductors with no atom heavier than tellurium, r²SCAN's split-off energies were typically 5% under the measured ones (in Carrier and Wei, arXiv:cond-mat/0403409), while its gaps are usually too narrow, and its spin splittings have had only one test against measurement (Sakano et al., arXiv:1205.3005)."}, "notes": ["The bands, and so the gap, were made self-consistent with spin–orbit coupling, with no atom moved.", "The crystal has an inversion, which with time reversal keeps every level twofold, so no band's spins are split.", "Coordinates of k are in the reciprocal axes of the conventional cell.", "The remaining notes are on the crystal's structure and ground state.", "The gap of a halide in r²SCAN+rVV10 is typically 25 to 35% too narrow, by our tests."], "structure": {"cell": {"a": 7.927, "b": 4.547, "c": 8.077, "beta": 108.84}, "sites": [["Rb", "1a", 0, 0, 0], ["Na", "1e", 0.5, 0.5, 0], ["In", "1f", 0, 0.5, 0.5], ["In", "1g", 0.5, 0, 0.5], ["Br", "2m", 0.2731, 0, 0.7682], ["Br", "2n", 0.2691, 0.5, 0.2414]], "relaxed_in": "r²SCAN+rVV10", "starting_structure": "a calculated one from the Alexandria database"}, "values": {"r²SCAN_gap_without_the_coupling_eV": 2.46, "r²SCAN_gap_with_the_coupling_eV": 2.44, "valence_top_at": "zone-boundary point k = (0.5, 0.5, 0)", "conduction_bottom_at": "zone-boundary point k = (0.5, 0.5, −0.5)", "valence_spin_splitting_meV": 0, "valence_spin_splitting_coefficient_α_eV_Å": 0, "conduction_spin_splitting_meV": 0, "conduction_spin_splitting_coefficient_α_eV_Å": 0}, "ground_state": {"method": "r²SCAN+rVV10", "program": "dft", "energy_above_hull_meV_per_atom": 83, "magnetic_order": "none"}, "notes_on_the_results": {"notes": ["Without the coupling, neither edge is a threefold level that lies clear of the other bands, so no split-off energy is given."]}, "run_times": {"this_property": ["r²SCAN single point, 2 runs (8 atoms): 5 s (32 k-points) and 19 s (128 k-points) on 4 vCPUs.", "r²SCAN single point with band energies, 2 runs (8 atoms, 32 k-points): 9 s (bands at 49 k-points) and 20 s (bands at 96 k-points) on 4 vCPUs.", "r²SCAN+SOC single point with band energies (8 atoms, 32 k-points, with a search for the band edges over many further k-points): 15 s on 16 vCPUs (Intel Xeon).", "Together these used 7.5 vCPU-minutes."]}}